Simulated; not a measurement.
{"formula": "Pb3(SeO3)2Cl2", "space_group": "C2/c", "property": "refractive index and optical absorption", "method": {"name": "r²SCAN with spin–orbit coupling, by independent particles, with the shift that would give HSE06's gap without the coupling, and without excitons, local fields or phonons", "program": "dft", "known_error": "In our tests it missed 15 measured gaps of compounds of Tl, Pb or Bi by 0.4 eV on average, mostly too low, and eight refractive indices were 4% too high."}, "notes": ["Each transition is smeared by 0.1 eV, which limits how well an onset is placed.", "Local fields, which are strong in a molecule or a molecular ion, would lower the index most along its bonds, and can halve the birefringence.", "In our tests on five halides of Tl or Pb, HSE06's gap with the coupling was 0.4 to 1.0 eV narrower than the measured one.", "The remaining notes are on the crystal's structure and ground state.", "The gap in r²SCAN is typically 20 to 30% too narrow, by our tests.", "With spin–orbit coupling a gap in r²SCAN is usually too narrow, so it needn't be nearer the real one than the gap without."], "values": {"refractive_index_at_long_wavelengths": 2.12, "electronic_permittivity": 4.48, "refractive_index_at_589_nm": 2.19, "refractive_index_at_589_nm_by_polarisation": {"at 32° from c": 2.1, "along b": 2.21, "at 37° from a": 2.27}, "birefringence_at_long_wavelengths": 0.149, "birefringence_at_589_nm": 0.167, "abbe_number": 20, "onset_of_direct_absorption_at_1_per_μm_eV": 3.82, "onset_above_band_gap_eV": 0.08, "onset_of_direct_absorption_at_10_per_μm_eV": 4.33, "direct_absorption_at_589_nm_per_μm": 0, "efficiency_of_an_ideal_solar_cell_0.5_μm_thick_by_direct_absorption_percent": 0.3}, "structure": {"cell": {"a": 13.457, "b": 5.619, "c": 13.134, "beta": 94.58}, "sites": [["Pb", "4e", 0, 0.0568, 0.25], ["Pb", "8f", 0.208, 0.4878, 0.8579], ["Se", "8f", 0.1045, 0.4986, 0.1162], ["Cl", "8f", 0.1493, 0.0176, 0.9361], ["O", "8f", 0.0154, 0.444, 0.3661], ["O", "8f", 0.1382, 0.2675, 0.6957], ["O", "8f", 0.1576, 0.2741, 0.1946]], "relaxed_in": "r²SCAN", "starting_structure": "a measured one from the Crystallography Open Database"}, "ground_state": {"method": "r²SCAN", "program": "dft", "energy_above_hull_meV_per_atom": 0, "magnetic_order": "none"}, "notes_on_the_results": {"notes": ["Every transition is moved up by 0.63 eV, which without the coupling would make the least direct gap 4.10 eV, as in HSE06. The coupling narrows r²SCAN's least direct gap by 0.36 eV, to 3.11 eV, which the shift makes 3.74 eV. It narrows r²SCAN's band gap by 0.36 eV, and the same change turns the 4.10 eV in HSE06 into 3.74 eV.", "Some polarisation reaches 1 per μm at 3.75 eV, and at 4.20 eV all of them do, a spread of 0.45 eV. The first polarisation lies at 24° from c and the last along b, 90° apart.", "Up to 11 eV, the mean ε₂, smoothed by 0.1 eV, has peaks of 5.9 at 5.9 eV and 5.8 at 7.3 eV.", "Without the coupling, by the same functional and shift, absorption would reach 1 per μm at 4.21 eV, which is 0.11 eV above its band gap of 4.10 eV; the spread between polarisations would be 0.50 eV; the index at 589 nm would be 2.14; the Abbe number would be 23.8; a film's efficiency would be 0.0%."]}, "run_times": {"this_property": ["r²SCAN single point (26 atoms, 24 k-points): 20 s on 4 vCPUs (AMD EPYC).", "r²SCAN single point (26 atoms, 80 k-points): 14 s on 16 vCPUs (AMD EPYC).", "HSE06 single point with band energies (26 atoms, 12 k-points, bands at 4 k-points): 28 s on 16 vCPUs (AMD EPYC).", "r²SCAN+SOC single point with band energies (26 atoms, 24 k-points, with a search for the band edges over many further k-points): 29 s on 16 vCPUs (AMD EPYC).", "r²SCAN+SOC single point with independent-particle optics (26 atoms, 60 k-points, 480-point k-mesh for the optics, 442 bands): 14 min on 16 vCPUs (AMD EPYC).", "r²SCAN single point with independent-particle optics, 2 runs (26 atoms, 221 bands): 42 s (50 k-points, k·p interpolation between the k-points) and 1.9 min (60 k-points, 480-point k-mesh for the optics) on 16 vCPUs (AMD EPYC).", "Together these used 4.7 vCPU-hours."]}}